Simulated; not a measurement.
{"property": "core-level binding energies and their shifts (XPS)", "surface": "bare Ru(0001)", "species": "What this step leaves on the surface.", "step": "Dissociative adsorption, on bare Ru(0001): H₂ dissociates at a bond to H", "equation": "H₂ → H* + H*", "notation": "A star marks what is bound to the surface.", "molecules": ["H₂, hydrogen"], "structure_from": "r²SCAN+rVV10 in our DFT code relaxed it, after a search with a learned potential. In that functional the step's energy is -1.43 eV, where a negative one is downhill. That doesn't show that the step occurs, and the product may have lower forms.", "series": ["Core levels after a step on several surfaces: H₂ dissociates at a bond to H, changing the surface", "Core levels after a step on bare Ru(0001): HY dissociates at a bond to H, changing the molecule HY"], "slab": "The slab was cut from the bulk crystal, with 4 atomic layers. The lowest 2 are held at the bulk's places. Here its cell has 64 Ru and 2 H in all, on 1.01 nm², which makes 0.99 of the added species per nm².", "definition": "A binding energy is the energy that takes one electron out of that atom's core shell, with the other electrons relaxed and the nuclei held, as in the main line of an X-ray photoelectron spectrum (XPS). It counts from the Fermi level. For a shift from a gas, the clean face's work function is added. A shift is this line less the other, so that a positive one is a higher binding energy. Its initial-state part is the change in the depth of the shell's Kohn–Sham level without a hole, and its final-state part is the rest, which is negative where the hole is better screened. Satellites, multiplets and vibrations are left out.", "method": "Plane-wave PAW DFT in VASP 6.6.1, in r²SCAN, RPBE and PBEsol, all on that one structure, with a cutoff of 450 eV, real-space projectors, Gaussian smearing of 0.15 eV, a shifted 3×3 mesh, and the Coulomb kernel cut off across the vacuum. The PAW files are Ru and H. Each energy is the difference of two self-consistent total energies, with and without the hole (ΔSCF). The hole is spherical and has no spin, and the rest of the core is frozen. The runs have no spin. The electron goes to the Fermi level. Our own classical correction, for a charge and its mirror image with the calculated dipole, takes out the repulsion of the hole's periodic images. Charges are Bader's, from critic2, and count the hole's own. They're only a rough guide to a shift, since a hole makes its atom's basin swell, and the border between two atoms of one element moves easily. So a species' gain of Bader electrons overstates what the hole draws from the slab, most of all where its atom is bonded to the surface. A bond here is a distance within about 0.4 Å of the sum of two covalent radii.", "scale": "The calculation gives only differences, so each functional is made to match one measured line of each element, which no shift depends on: Ru 3d5/2 at 280 eV from the Fermi level in ruthenium (as given by the X-Ray Data Booklet).", "known_errors": "Our lab check was on faces of metals, clean and with atoms or small molecules. r²SCAN missed 19 measured shifts of the substrate's own top atoms by 0.07 eV on average, or 20% of their mean size (RPBE by 0.06 eV and PBEsol by 0.06 eV), and by 0.1 at most, and had the right sign in 15 of the 15 of 0.2 eV or more. It missed 34 binding energies by 0.20 eV on average, or 0.05% (RPBE by 0.26 eV and PBEsol by 0.27 eV), and by 0.7 at most. In a change of those from one species or surface to another it missed by 0.29 eV, or 23% of the changes' mean size. That met our own marks. On the molecules by which we chose the PAW files, r²SCAN's shifts differed on average from those of all-electron PySCF, whose whole core relaxes, by 0.34 eV for Ru (5%; 3 molecules; 0.07 eV in the final-state part alone). In tests on Al, Cu or Ru, a line moved by 0.02 eV on average and 0.07 at most with the holes twice as far apart, at the same coverage (6 holes, in PBEsol); by 0.01 eV on average and 0.02 at most with a finer k-mesh (6 holes, in PBEsol); by 0.04 eV on average and 0.14 at most with a cutoff of 600 eV and exact projectors (6 holes, in r²SCAN). At the top of a tall species the holes' distance moved one by 0.11 eV. No thicker slab of a metal was tested. No shift of a surface species from a free molecule was checked against measurements, and such a one also has the error of the face's vacuum level. The lines are for this coverage, and include the field of the species in the other cells. In three PBEsol tests outside metals, a quarter of the coverage moved a line by 0.14 to 0.37 eV, or 14 to 27% of the species' change to the vacuum level. A line also depends on its structure: bonds 0.02 Å shorter moved one molecule's Hf 4f by 0.22 eV.", "substrate": {"about": "Its own lines are of a hole in a supercell of 96 atoms of the bulk crystal, at the slab's calculated lattice. The scales' crystals have lattices of their own, so even a pure metal's line can differ a little from the one that sets its scale.", "binding_energy_eV": {"Ru 3d5/2": {"r²SCAN": 279.99, "RPBE": 280.0, "PBEsol": 279.99}}, "clean_face's_work_function_eV": {"r²SCAN": 5.05, "RPBE": 4.87, "PBEsol": 5.17}, "work_function_with_the_species_in_r²SCAN_eV": 5.05}, "lines": [{"line": "Ru 3d5/2", "atom": "Ru1", "which_is": "surface Ru bonded to H and 9 Ru", "atoms_like_it_with_itself": 6, "bond_lengths_ang": {"H": [1.89], "Ru": "2.59 to 2.73"}, "height_over_the_clean_face's_outermost_heavy_atom_ang": 0.0, "binding_energy_eV": {"r²SCAN": 279.68, "RPBE": 279.68, "PBEsol": 279.69}, "shifts": [{"from": "the substrate's own line", "eV": {"r²SCAN": -0.32, "RPBE": -0.31, "PBEsol": -0.3}, "initial-state_part_in_r²SCAN_eV": -0.24, "final-state_part_in_r²SCAN_eV": -0.08}], "in_r²SCAN": {"bader_charge_without_and_with_the_hole_e": [0.02, -0.26], "correction_for_the_hole's_images_already_included_eV": 0.0}}], "agreement_of_the_functionals": {"shifts_whose_sign_they_agree_on": 1, "shifts_whose_sign_they_disagree_on": 0, "their_mean_span": "0.01 eV, or 5% of the shifts' mean size"}, "clean_face's_top_atoms'_binding_energies_in_r²SCAN_eV": ["Ru bonded to 9 Ru, 0.0 Å deep: 279.65", "Ru bonded to 12 Ru, 2.0 Å deep: 280.16"], "structure": {"about": "In Å, with z along the outward normal. The atoms with lines are numbered, and the rest of the species and the slab's nearest atoms follow.", "cell_ang": [[10.788, 0.0, 0.0], [-5.394, 9.343, 0.0], [0.0, 0.0, 18.0]], "atoms": ["Ru1 0.00 0.00 0.00", "H 0.00 1.57 1.06", "Ru 0.00 -1.55 -2.08", "Ru -1.35 0.79 -2.06", "Ru 1.35 0.79 -2.06", "Ru 1.35 -2.32 -0.02", "Ru -1.35 -2.32 -0.02", "Ru 2.71 0.01 -0.02", "Ru -2.71 0.01 -0.02", "Ru 1.36 2.36 0.00", "Ru -1.36 2.36 0.00"]}, "run_times": ["the ground state of a slab in VASP, in PBEsol and then RPBE and then r²SCAN (66 atoms): 979 s on 16 vCPUs (AMD EPYC).", "a core hole of a slab in VASP, in PBEsol and then RPBE and then r²SCAN (66 atoms): 1,533 s on 16 vCPUs (AMD EPYC)."]}